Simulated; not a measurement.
{"series": "Ions by the loss of SiH3 from SiH₃₋ₙ(SiH3)ₙ, in the gas", "what_changes": "the number of H ligands that SiH3 replaces, n", "about": "These values are gathered from the members' own records, and the series may have further members that aren't given here. A pair of members is compared in the methods that have both. The methods disagree on it if two put it in opposite orders, each by more than any stated margin, and it's otherwise too close to tell if one is within that margin. Signs are counted likewise. A percentage is null where the mean size is within the margin. Agreement between methods doesn't show that they're right.", "quantities": [{"quantity": "the threshold at 0 K of dissociative attachment, with the electron on what is lost, in eV", "methods_and_checks": ["A threshold is the least energy that an electron has to bring for the parts at rest, with no barrier or resonance calculated, and a negative one means that the step gives out energy. Single points in PySCF, in a triple-zeta basis with diffuse functions (quadruple zeta for CCSD(T)), on ωB97X-D3(BJ) structures, with a shared spin–orbit shift and, unless the value is vertical, zero-point energy. A member may never have been made. Each ion has the lowest form that any start reached. Other isomers weren't searched for, and may lie lower. Thresholds of attachment aren't checked against measurements."], "members": [{"member": "e⁻ + Si2H5 → SiH2 + SiH3⁻", "ωB97M-V": 0.86, "PBE0-D3(BJ)": 1.29, "r²SCAN-D4": 1.37, "B2GP-PLYP-D3(BJ)": 1.22, "CCSD(T)": 1.01}, {"member": "e⁻ + SiH(SiH3)2 → SiH3SiH + SiH3⁻", "ωB97M-V": 1.01, "PBE0-D3(BJ)": 1.42, "r²SCAN-D4": 1.49, "B2GP-PLYP-D3(BJ)": 1.38, "CCSD(T)": 1.16}, {"member": "e⁻ + Si(SiH3)3 → Si(SiH3)2 + SiH3⁻", "ωB97M-V": 1.09, "PBE0-D3(BJ)": 1.5, "r²SCAN-D4": 1.55, "B2GP-PLYP-D3(BJ)": 1.47, "CCSD(T)": 1.26}], "agreement": {"margin": 0.05, "all methods": {"on_each_member's_sign": {"agree": 3, "disagree": 0}, "on_each_pair's_order": {"agree": 3, "disagree": 0}}, "PBE0-D3(BJ) against ωB97M-V": {"on_each_member's_sign": {"agree": 3, "disagree": 0}, "on_each_pair's_order": {"agree": 3, "disagree": 0}, "mean_difference": 0.417, "mean_absolute_difference_as_percent_of_the_mean_size": 42.2, "mean_absolute_difference_in_changes_between_members_as_percent_of_their_mean_size": 8.7}, "r²SCAN-D4 against ωB97M-V": {"on_each_member's_sign": {"agree": 3, "disagree": 0}, "on_each_pair's_order": {"agree": 3, "disagree": 0}, "mean_difference": 0.483, "mean_absolute_difference_as_percent_of_the_mean_size": 49.0, "mean_absolute_difference_in_changes_between_members_as_percent_of_their_mean_size": 21.7}, "B2GP-PLYP-D3(BJ) against ωB97M-V": {"on_each_member's_sign": {"agree": 3, "disagree": 0}, "on_each_pair's_order": {"agree": 3, "disagree": 0}, "mean_difference": 0.37, "mean_absolute_difference_as_percent_of_the_mean_size": 37.5, "mean_absolute_difference_in_changes_between_members_as_percent_of_their_mean_size": 8.7}, "CCSD(T) against ωB97M-V": {"on_each_member's_sign": {"agree": 3, "disagree": 0}, "on_each_pair's_order": {"agree": 3, "disagree": 0}, "mean_difference": 0.157, "mean_absolute_difference_as_percent_of_the_mean_size": 15.9, "mean_absolute_difference_in_changes_between_members_as_percent_of_their_mean_size": 8.7}}}, {"quantity": "the threshold at 0 K of dissociative ionisation, in eV", "methods_and_checks": ["A threshold is the least energy that an electron has to bring for the parts at rest, with no barrier or resonance calculated, and a negative one means that the step gives out energy. Single points in PySCF, in a triple-zeta basis with diffuse functions (quadruple zeta for CCSD(T)), on ωB97X-D3(BJ) structures, with a shared spin–orbit shift and, unless the value is vertical, zero-point energy. A member may never have been made. Each ion has the lowest form that any start reached. Other isomers weren't searched for, and may lie lower. The check that follows covers only the members that are marked as within it. On 16 measured thresholds of dissociative ionisation (of halomethanes, three hydrides and three carbonyls), ωB97M-V is off by a mean of 0.25 eV (2.1%), which passes the limit of 3% that was set beforehand, as do its trends."], "members": [{"member": "e⁻ + Si2H5 → SiH2⁺ + SiH3 + 2 e⁻", "ωB97M-V": 11.35, "PBE0-D3(BJ)": 11.53, "r²SCAN-D4": 11.52, "B2GP-PLYP-D3(BJ)": 11.37, "CCSD(T)": 11.49}, {"member": "e⁻ + SiH(SiH3)2 → SiH3SiH⁺ + SiH3 + 2 e⁻", "ωB97M-V": 10.7, "PBE0-D3(BJ)": 10.88, "r²SCAN-D4": 10.86, "B2GP-PLYP-D3(BJ)": 10.74, "CCSD(T)": 10.84}, {"member": "e⁻ + Si(SiH3)3 → Si(SiH3)2⁺ + SiH3 + 2 e⁻", "ωB97M-V": 10.39, "PBE0-D3(BJ)": 10.54, "r²SCAN-D4": 10.51, "B2GP-PLYP-D3(BJ)": 10.43, "CCSD(T)": 10.53}], "agreement": {"margin": 0.05, "all methods": {"on_each_member's_sign": {"agree": 3, "disagree": 0}, "on_each_pair's_order": {"agree": 3, "disagree": 0}}, "PBE0-D3(BJ) against ωB97M-V": {"on_each_member's_sign": {"agree": 3, "disagree": 0}, "on_each_pair's_order": {"agree": 3, "disagree": 0}, "mean_difference": 0.17, "mean_absolute_difference_as_percent_of_the_mean_size": 1.6, "mean_absolute_difference_in_changes_between_members_as_percent_of_their_mean_size": 3.1}, "r²SCAN-D4 against ωB97M-V": {"on_each_member's_sign": {"agree": 3, "disagree": 0}, "on_each_pair's_order": {"agree": 3, "disagree": 0}, "mean_difference": 0.15, "mean_absolute_difference_as_percent_of_the_mean_size": 1.4, "mean_absolute_difference_in_changes_between_members_as_percent_of_their_mean_size": 5.2}, "B2GP-PLYP-D3(BJ) against ωB97M-V": {"on_each_member's_sign": {"agree": 3, "disagree": 0}, "on_each_pair's_order": {"agree": 3, "disagree": 0}, "mean_difference": 0.0333, "mean_absolute_difference_as_percent_of_the_mean_size": 0.3, "mean_absolute_difference_in_changes_between_members_as_percent_of_their_mean_size": 2.1}, "CCSD(T) against ωB97M-V": {"on_each_member's_sign": {"agree": 3, "disagree": 0}, "on_each_pair's_order": {"agree": 3, "disagree": 0}, "mean_difference": 0.14, "mean_absolute_difference_as_percent_of_the_mean_size": 1.3, "mean_absolute_difference_in_changes_between_members_as_percent_of_their_mean_size": 0.0}}}, {"quantity": "the threshold at 0 K of dissociative attachment, with the electron on what remains, in eV", "methods_and_checks": ["A threshold is the least energy that an electron has to bring for the parts at rest, with no barrier or resonance calculated, and a negative one means that the step gives out energy. Single points in PySCF, in a triple-zeta basis with diffuse functions (quadruple zeta for CCSD(T)), on ωB97X-D3(BJ) structures, with a shared spin–orbit shift and, unless the value is vertical, zero-point energy. A member may never have been made. Each ion has the lowest form that any start reached. Other isomers weren't searched for, and may lie lower. Thresholds of attachment aren't checked against measurements."], "members": [{"member": "e⁻ + Si2H5 → SiH2⁻ + SiH3", "ωB97M-V": 1.33, "PBE0-D3(BJ)": 1.36, "r²SCAN-D4": 1.27, "B2GP-PLYP-D3(BJ)": 1.44, "CCSD(T)": 1.32}, {"member": "e⁻ + SiH(SiH3)2 → SiH3SiH⁻ + SiH3", "ωB97M-V": 0.93, "PBE0-D3(BJ)": 0.97, "r²SCAN-D4": 0.86, "B2GP-PLYP-D3(BJ)": 1.05, "CCSD(T)": 0.93}, {"member": "e⁻ + Si(SiH3)3 → Si(SiH3)2⁻ + SiH3", "ωB97M-V": 0.59, "PBE0-D3(BJ)": 0.65, "r²SCAN-D4": 0.52, "B2GP-PLYP-D3(BJ)": 0.72, "CCSD(T)": 0.6}], "agreement": {"margin": 0.05, "all methods": {"on_each_member's_sign": {"agree": 3, "disagree": 0}, "on_each_pair's_order": {"agree": 3, "disagree": 0}}, "PBE0-D3(BJ) against ωB97M-V": {"on_each_member's_sign": {"agree": 3, "disagree": 0}, "on_each_pair's_order": {"agree": 3, "disagree": 0}, "mean_difference": 0.0433, "mean_absolute_difference_as_percent_of_the_mean_size": 4.6, "mean_absolute_difference_in_changes_between_members_as_percent_of_their_mean_size": 4.1}, "r²SCAN-D4 against ωB97M-V": {"on_each_member's_sign": {"agree": 3, "disagree": 0}, "on_each_pair's_order": {"agree": 3, "disagree": 0}, "mean_difference": -0.0667, "mean_absolute_difference_as_percent_of_the_mean_size": 7.0, "mean_absolute_difference_in_changes_between_members_as_percent_of_their_mean_size": 1.4}, "B2GP-PLYP-D3(BJ) against ωB97M-V": {"on_each_member's_sign": {"agree": 3, "disagree": 0}, "on_each_pair's_order": {"agree": 3, "disagree": 0}, "mean_difference": 0.12, "mean_absolute_difference_as_percent_of_the_mean_size": 12.6, "mean_absolute_difference_in_changes_between_members_as_percent_of_their_mean_size": 2.7}, "CCSD(T) against ωB97M-V": {"on_each_member's_sign": {"agree": 3, "disagree": 0}, "on_each_pair's_order": {"agree": 3, "disagree": 0}, "mean_difference": 0.0, "mean_absolute_difference_as_percent_of_the_mean_size": 0.7, "mean_absolute_difference_in_changes_between_members_as_percent_of_their_mean_size": 2.7}}}]}